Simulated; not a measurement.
{"formula": "La3CoSi3", "space_group": "P-1", "property": "orbital make-up of the electronic states", "method": {"name": "r²SCAN, with Löwdin's projections of the states", "program": "our DFT code", "known_error": "In our tests on 61 crystals, our DFT code and VASP agreed within 0.05 eV on a centre and 1 point on a share nine times in ten, but another choice of orbitals often changes a share by 10 to 60% of itself, and typically moves a centre by 0.1 eV, or by 0.3 for an early metal's d and 0.7 for a metal's p."}, "notes": ["Our DFT code projects the states on free atoms' orbitals, made orthogonal by Löwdin's method, and our own script averages over energy, so counts and shares are approximate.", "A shell's centre is the mean energy of the middle 80% of its filled states, over all its element's atoms, and its marks are the means around their 10% and 90% points. Its count includes its share of the bonds, so a formally empty shell has one too.", "Energies are from the Fermi level, and states are counted down to −12 eV, or −17 for La 5d and Si 3p. A shell may have gaps between its marks, so its centre is a mean and needn't be a level. Weight in a distant band can pull a mark far out, and the centre too.", "Densities of states are of both spins, and are converged to about 5%, except beside narrow peaks and in dips. Those at the Fermi level are averaged over about 0.1 eV, so beside a steep edge they take in its tail.", "The rest of the states lies in shells that aren't named, such as most elements' outer s, or in no orbital, as between the atoms. Most metals' empty p shells aren't projected on, so their neighbours' counts and shares take in part of that weight.", "The d shell of La is wide enough to take in part of the neighbours' states, so its weight in the filled states and at the Fermi level can be too high.", "The f shell of La is empty in the free atom, so its count is mixed in from other states, and its weight in the filled states and at the Fermi level depends much on the projection.", "The remaining notes are on the crystal's structure and ground state.", "r²SCAN puts the magnetic metals Cr, Fe and Co too low in energy beside many of their compounds, so one that has been made can seem unstable, most of all where that element is among its competing phases.", "r²SCAN can give a metal moments that are too large, or that the real one lacks, and can choose the wrong order."], "caution": "The crystal's structure or ground state is in some doubt; see the notes after the results.", "structure": {"cell": {"a": 4.28, "b": 6.13, "c": 13.323, "alpha": 90.09, "beta": 98.29, "gamma": 109.51}, "sites": [["La", "2i", 0.027, 0.2666, 0.2681], ["La", "2i", 0.1839, 0.2979, 0.5807], ["La", "2i", 0.366, 0.3384, 0.8873], ["Co", "2i", 0.3886, 0.0579, 0.1016], ["Si", "2i", 0.093, 0.8309, 0.957], ["Si", "2i", 0.3246, 0.873, 0.2607], ["Si", "2i", 0.4766, 0.8855, 0.5757]], "relaxed_in": "r²SCAN", "starting_structure": "a calculated one from the Alexandria database"}, "values": {"filled_shells": {"La 5d": {"electrons_per_atom": 2.3, "centre_eV": -2.08, "lower_mark_eV": -6.6, "upper_mark_eV": -0.4}, "La 4f": {"electrons_per_atom": 0.2, "centre_eV": -1.59, "lower_mark_eV": -4.7, "upper_mark_eV": -0.3}, "Co 3d": {"electrons_per_atom": 7.9, "centre_eV": -1.94, "lower_mark_eV": -3.3, "upper_mark_eV": -0.7}, "Si 3p": {"electrons_per_atom": 2.8, "centre_eV": -2.6, "lower_mark_eV": -5.6, "upper_mark_eV": -0.9}}, "states_at_the_fermi_level_per_eV_per_atom": 0.51, "mean_states_per_eV_per_atom_in_ranges_from_the_fermi_level": {"−1.5 to 0 eV": 0.8, "−0.3 to 0 eV": 0.46, "0 to 0.3 eV": 0.63, "0 to 1.5 eV": 0.75}, "shares_at_the_fermi_level_percent": {"La 5d": 46, "Co 3d": 22, "Si 3p": 18, "La 4f": 6, "the rest": 8}, "states_at_the_fermi_level_per_eV_per_atom_of_its_element": {"La 5d": 0.55, "La 4f": 0.067, "Co 3d": 0.76, "Si 3p": 0.22}}, "ground_state": {"method": "r²SCAN", "program": "our DFT code", "energy_above_hull_meV_per_atom": 64, "magnetic_order": "antiferromagnetic"}, "notes_on_the_results": {"notes": ["Within 1.5 eV of the Fermi level the density of states, per eV and atom and averaged over about 0.1 eV, is highest (1.05) at the upper end of that range. Within 1.5 eV of the Fermi level it is lowest (0.43) at −0.15 eV.", "The remaining notes are on the crystal's structure and ground state.", "The crystal's relaxation began in space group C2/m with 14 atoms in the primitive cell, and didn't keep that symmetry.", "Against the structure on which the magnetic orders were first compared, the lowest one's relaxation strains the crystal by up to 1.2% and shifts atoms by up to 0.25 Å."]}, "run_times": {"this_property": ["Our DFT code, r²SCAN single point with density of states, 2 runs (28 atoms, 90 k-points, 540-point k-mesh for the density of states, spin-polarised): 6.3 to 14 min each on 16 vCPUs."]}}